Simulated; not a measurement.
{"formula": "Zr3Rh2PdZn3", "space_group": "P-62m", "property": "phonon-limited electrical resistivity", "method": {"name": "Harmonic phonons and their coupling to the electrons by linear response in r²SCAN, without spin–orbit coupling, and then the Boltzmann equation, whose result our own script scales to the converged plasma energy", "program": "dft", "known_error": "In our tests it gave 0.35 to 1.6 times the measured resistivities of 37 compounds, and typically 0.85 times."}, "notes": ["The mesh of phonons stands for a supercell 14 Å wide. The electrons' smearing of 0.4 eV, with which the phonons were calculated, can hide a weak charge-density wave. For the sums over the Fermi surface, the phonons and their coupling were interpolated onto a much denser mesh.", "The resistivity that is given without an axis is the inverse of the conductivity's mean over directions, the mean free path is a mean too, and the plasma energy a root mean square.", "In our tests on 20 superconductors, λ in r²SCAN was typically 1.5 times the value inferred from experiment."], "caution": "Some of these results are doubtful; see the notes after them.", "structure": {"cell": {"a": 7.17, "c": 3.416}, "sites": [["Zr", "3f", 0.407, 0, 0], ["Rh", "2d", "1/3", "2/3", 0.5], ["Pd", "1a", 0, 0, 0], ["Zn", "3g", 0.7342, 0, 0.5]], "relaxed_in": "r²SCAN", "starting_structure": "a calculated one from the Open Quantum Materials Database"}, "values": {"resistivity_300K_microohm_cm": 68, "resistivity_by_axis_300K_microohm_cm": {"a": 93, "c": 44}, "resistivity_rise_300K_percent_per_K": 0.35, "resistivity_77K_microohm_cm": 13, "resistivity_of_8nm_wire_along_best_of_three_axes_300K_microohm_cm": 52, "current_weighted_mean_free_path_300K_nm": 2.6, "drude_lifetime_300K_fs": 6.0, "electronic_thermal_conductivity_by_wiedemann_franz_300K_W_per_m_K": 11, "plasma_energy_eV": 3.5, "plasma_energy_by_axis_eV": {"a": 2.9, "c": 4.3}, "root_mean_square_fermi_speed_1e6_m_per_s": 0.34, "states_of_both_spins_at_fermi_level_per_eV_per_atom": 0.66, "electron_phonon_coupling_lambda": 0.69, "transport_electron_phonon_coupling": 0.7, "phonon_energy_below_which_half_of_the_transport_coupling_lies_meV": 14, "phonon_energy_below_which_half_of_the_resistivity_at_77K_lies_meV": 12}, "ground_state": {"method": "r²SCAN", "program": "dft", "energy_above_hull_meV_per_atom": 8, "magnetic_order": "none"}, "notes_on_the_results": {"notes": ["The density of states is averaged over much less than 0.1 eV, and a mean over that range differs from it.", "In μΩ cm, the resistivity is 1207 times the transport coupling, λ_tr, over the square of the plasma energy in eV, times 0.97 for how fully 300 K excites the phonons, and times 0.99 for the rest: the current favours the states that scatter least, and the bands change within kT of the Fermi level. The rise with temperature and the value at 77 K are by Ziman's formula, which at 77 K lay 10 to 80% above the full Boltzmann equation in our tests.", "The mean free path is so short that a real crystal's resistivity would begin to saturate, below the value given. The wire is a square one along c, the best of three directions at right angles, whose walls scatter every electron diffusely. Wires in other directions may differ: in our two tests on cubic metals, they gave up to 7% more in NiAl, and about twice as much in ReO₃.", "The mean free path isn't scaled to the converged plasma energy, and its convergence with the mesh for the Fermi surface wasn't checked. With an eighth of the points on the mesh for the Fermi surface, the resistivity comes out within 1%, and the wire's differs by 1%. The full mesh's density of states is within 3% of the converged one. The phonons' own mesh wasn't refined."]}, "run_times": {"this_property": ["r²SCAN single point, 2 runs (9 atoms): 9 s (112 k-points) and 22 s (735 k-points) on 4 vCPUs (Intel Xeon).", "r²SCAN relaxation (9 atoms, 297 k-points, 4 steps): 11 s on 4 vCPUs (AMD EPYC).", "r²SCAN DFPT electron–phonon coupling with its ground state, Boltzmann resistivity and Eliashberg equations (9 atoms, 128 k-points, 16-point q-mesh, 3,456-point fine k- and q-mesh): 7.1 min on 60 vCPUs (Intel Xeon).", "Together these used 7.1 vCPU-hours."]}}